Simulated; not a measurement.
{"formula": "NiPtGeO6", "space_group": "P-31c", "property": "lattice thermal conductivity", "of": {"temperature_K": 600}, "method": {"name": "the phonons' Boltzmann equation with three-phonon, four-phonon and isotope scattering but none by electrons or spins, and wave-like tunnelling between branches, on forces from r²SCAN+U", "program": "The DFT code, phono3py 4.13 and FourPhonon 1.3, with our own scripts for the force constants", "known_error": "In our test on six metals, against the lattice's part in published calculations that have the electrons' scattering, three came within 15% and three were about 2 to 4 times too high, and four carbides and nitrides that we checked for their high values were 4 to 9 times too high."}, "notes": ["The crystal is taken as perfectly ordered, and any mixing of its elements on one kind of site, as in a solid solution, would usually lower the conductivity, and greatly if their masses differ widely.", "The conductivity is a mean over directions, for the perfect lattice as it is at 0 K, whether or not that survives to this temperature.", "The force constants were fitted to the forces in 78 randomly displaced supercells, without the long-range forces of Born charges, which need a gap.", "The forces are those of the ferromagnetic state that was calculated, at 0 K. Heat that the spins carry is left out, and so is their scattering of phonons. That scattering would lower the lattice's part, above all where the spins are disordered.", "The strongest bonds set the cubic forces' share, which says little of a loosely held atom.", "The carriers' medians are weighted by the heat that each mode carries, and that of the free path needn't be the product of the other two. These medians follow whichever modes still carry the heat, so more scattering can raise them.", "Branches are counted from the lowest at each wavevector.", "The phonons' mesh has 405 wavevectors, and a listed mode's share of the heat is that of all its equivalent wavevectors together. The modes nearest Γ also stand for the longer waves that the mesh misses, so their shares, and those of the lowest frequencies, depend on the mesh.", "Tunnelling between branches is in the conductivity, and is left out of the shares of the heat and of the medians.", "The heat capacity and the diffusivity too are the vibrations' alone.", "The supercells' electrons are smeared by 0.2 eV, which weakens any anomaly that comes from the Fermi surface.", "Wavevectors q are in the reciprocal axes of the conventional cell.", "The values leave out spin–orbit coupling.", "The remaining notes are on the crystal's structure and ground state.", "The magnetic orders were compared without spin–orbit coupling, which is strong on Pt, and can change which is lowest.", "r²SCAN+U can choose the wrong magnetic order, or give one to a crystal that really has none."], "caution": "Some of these results are doubtful; see the notes after them.", "values": {"conductivity_W_per_m_K": 5.6, "conductivity_by_axis_W_per_m_K": {"a": 6.5, "b": 6.5, "c": 3.9}, "isotopically_pure_conductivity_W_per_m_K": 5.7, "conductivity_in_100_nm_grains_W_per_m_K": 4.1, "conductivity_by_axis_within_one_100_nm_grain_W_per_m_K": {"a": 4.8, "b": 4.8, "c": 2.8}, "frequency_below_which_heat_is_carried_in_100_nm_grains_cm-1": {"50%": 85, "90%": 186}, "percent_of_heat_by_the_lowest_three_branches_in_100_nm_grains": 60, "lattice_thermal_diffusivity_mm2_per_s": 1.5, "isochoric_heat_capacity_MJ_per_m3_K": 3.71, "heat_carriers": {"median_free_path_nm": 25, "median_speed_km_per_s": 3.0, "median_lifetime_ps": 8.0, "percent_of_heat_capacity_that_carries_half_the_heat": 0.91}, "frequency_below_which_heat_is_carried_cm-1": {"50%": 71, "90%": 144}, "percent_of_heat_by_frequency_cm-1": {"0 to 50": 21, "50 to 100": 49, "100 to 150": 21, "150 to 200": 3, "200 to 250": 1, "250 to 300": 1, "over 300": 4}, "percent_of_heat_by_branch": {"1": 23, "2": 22, "3": 23, "4": 6, "5": 9, "6": 7, "7 to 54": 10}, "modes_that_carry_the_most_heat": [{"branch": 3, "at": "q = (1/9, 0, 0)", "equivalent_wavevectors": 6, "frequency_cm-1": 57, "speed_km_per_s": 6.5, "lifetime_ps": 19, "percent_of_heat": 9.2}, {"branch": 1, "at": "q = (1/9, 0, 1/5)", "equivalent_wavevectors": 12, "frequency_cm-1": 35, "speed_km_per_s": 2.9, "lifetime_ps": 37, "percent_of_heat": 6.2}, {"branch": 3, "at": "q = (1/9, 0, 1/5)", "equivalent_wavevectors": 12, "frequency_cm-1": 67, "speed_km_per_s": 5.8, "lifetime_ps": 8.4, "percent_of_heat": 5.4}, {"branch": 2, "at": "q = (1/9, 0, 0)", "equivalent_wavevectors": 6, "frequency_cm-1": 31, "speed_km_per_s": 3.6, "lifetime_ps": 26, "percent_of_heat": 3.9}, {"branch": 3, "at": "q = (0, 0, 1/5)", "equivalent_wavevectors": 2, "frequency_cm-1": 37, "speed_km_per_s": 4.6, "lifetime_ps": 44, "percent_of_heat": 3.5}, {"branch": 2, "at": "q = (1/9, 0, 1/5)", "equivalent_wavevectors": 12, "frequency_cm-1": 39, "speed_km_per_s": 3.5, "lifetime_ps": 13, "percent_of_heat": 2.9}, {"branch": 5, "at": "q = (2/9, 0, 1/5)", "equivalent_wavevectors": 12, "frequency_cm-1": 113, "speed_km_per_s": 5.2, "lifetime_ps": 4.0, "percent_of_heat": 1.6}, {"branch": 2, "at": "q = (1/9, 1/9, 0)", "equivalent_wavevectors": 6, "frequency_cm-1": 52, "speed_km_per_s": 3.5, "lifetime_ps": 15, "percent_of_heat": 1.6}], "heat_capacity_weighted_anharmonic_linewidth_percent_of_frequency": 2.6, "cubic_forces_at_classical_thermal_displacements_percent_of_harmonic": 18, "four_phonon_percent_of_heat_carrying_phonons_scattering": 6, "tunnelling_percent_of_conductivity": 6}, "structure": {"cell": {"a": 5.021, "c": 8.45}, "sites": [["Ni", "2b", 0, 0, 0], ["Pt", "2c", "1/3", "2/3", 0.25], ["Ge", "2d", "2/3", "1/3", 0.25], ["O", "12i", 0.0121, 0.353, 0.6309]], "relaxed_in": "r²SCAN+U (U = 2.4 eV on Ni)", "starting_structure": "a calculated one from the Alexandria database"}, "ground_state": {"method": "r²SCAN+U", "program": "dft", "energy_above_hull_meV_per_atom": 113, "magnetic_order": "ferromagnetic"}, "notes_on_the_results": {"notes": ["Its phonons live so long that scattering by electrons, which is left out, may well dominate. So the conductivity may be several times too high, and fall too fast with temperature.", "In r²SCAN+U the crystal has no gap, or one of under 0.1 eV. Heat that electrons carry, which is most of a good metal's, is left out, and so is their scattering of phonons. In our test, InAs, InSb and black phosphorus, whose calculated gaps are under 0.1 eV, came within 13% of their measured conductivities. Cu, TiC and θ-TaN came within 15% of the lattice's part in published calculations that have that scattering, but W was 4 times as high. Al was about 2 to 3.5 times as high as published even without it. TiN, HfN, TaC and NbC, which were checked for their high values, were 4 to 9 times as high as published lattice parts.", "The conductivity would be 6% higher without four-phonon scattering, and unchanged in the relaxation-time approximation.", "Our own correction for the longest sound waves, which phono3py's mesh samples poorly, gives 13% of the conductivity.", "The grains' walls are taken to scatter every phonon. The conductivity in grains includes 0.32 W/(m K) of tunnelling, which was calculated again with the walls' scattering added to the modes' widths. The values by axis within one grain include tunnelling.", "Tunnelling isn't calculated again for the mean values without four-phonon scattering and with one isotope of each element, but is held at 0.32 W/(m K).", "By the fitted force constants, the lowest optical mode at Γ is 88 cm⁻¹, moving the atoms mostly perpendicular to c, with 58% of its kinetic energy on Pt, 22% on Ge and 21% on O; and the lowest mode of the waves that double the cell, at A, is 59 cm⁻¹, moving the atoms mostly perpendicular to c, with 50% of its kinetic energy on Pt, 22% on O and 19% on Ge. A mode can be low because its atoms are heavy, so these shares needn't show which atom is held most loosely.", "A separate calculation of its harmonic spectrum, by frozen waves, found no imaginary mode at its own wavevectors.", "The remaining notes are on the crystal's structure and ground state.", "The Ni ions lie on a symmetry axis and, by a rough count from the net moment, may have their d level partly filled. Uniform strains that split it led to no clearly lower state, but no run started from a Jahn–Teller distortion that alternates from ion to ion. So r²SCAN+U could have missed a gap that needs such a distortion, or an order of the orbitals or charges.", "The crystal comes out as a metal with its U, which suits insulators: a U favours moments, and an order of charges or orbitals that would open a gap can be missed."]}, "run_times": {"this_property": ["Drawing of randomly displaced supercells: 2 s on 4 vCPUs (AMD EPYC).", "r²SCAN+U single point, 82 runs (spin-polarised): from 44 s (54 atoms, 3×3×3 k-mesh) to 5.2 min (90 atoms, 48 k-points) on 16 vCPUs (AMD EPYC), summing to 2.5 h.", "phono3py and FourPhonon, phonon Boltzmann transport with three-phonon scattering and randomly sampled four-phonon processes, after a fit of force constants to given forces (18 atoms, 405 three-phonon q-points): 4.7 min on 16 vCPUs (AMD EPYC).", "Together these used 42 vCPU-hours."]}}